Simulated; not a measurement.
{"formula": "Tl2OsCl6", "space_group": "C2/m", "property": "refractive index and optical absorption", "method": {"name": "r²SCAN+rVV10 by independent particles, moved to HSE06's gap, without excitons, local fields, phonons or spin–orbit coupling", "program": "dft", "known_error": "We have no test on magnets, and in our tests on 54 other crystals with direct gaps over 1.2 eV, it missed the refractive index measured below the gap by 3% on average."}, "notes": ["Spin–orbit coupling, which is left out, may change the gap and this spectrum.", "The onsets share the error of HSE06's gap. In our one test on a magnet of a 4d or 5d metal HSE06's gap was about 2 eV wider than the measured one, and in 44 magnetic insulators of 3d metals it missed by 0.7 eV on average.", "The remaining notes are on the crystal's structure and ground state.", "Without a U, the gap in r²SCAN+rVV10 of a compound with moments on an open d shell can be several times too narrow.", "The magnetic orders were compared without spin–orbit coupling, which is strong on Os, and can change which is lowest.", "r²SCAN+rVV10 can choose the wrong magnetic order, or give one to a crystal that really has none."], "caution": "Some of these results are doubtful; see the notes after them.", "structure": {"cell": {"a": 11.605, "b": 6.913, "c": 5.677, "beta": 89.46}, "sites": [["Tl", "4i", 0.3417, 0, 0.7748], ["Os", "2a", 0, 0, 0], ["Cl", "4i", 0.1594, 0, 0.2375], ["Cl", "8j", 0.0863, 0.2447, 0.7706]], "relaxed_in": "r²SCAN+rVV10", "starting_structure": "a calculated one from the Open Quantum Materials Database"}, "values": {"refractive_index_at_long_wavelengths": 2.27, "electronic_permittivity": 5.16, "refractive_index_at_589_nm": 2.2, "refractive_index_at_589_nm_by_polarisation": {"nearly perpendicular to the ab plane": 1.87, "along b": 2.27, "at 4° from a": 2.43}, "birefringence_at_long_wavelengths": 0.179, "birefringence_at_589_nm": 0.557, "abbe_number": null, "onset_of_direct_absorption_at_1_per_μm_eV": 1.48, "onset_above_band_gap_eV": 0.11, "onset_of_direct_absorption_at_10_per_μm_eV": 1.53, "direct_absorption_at_589_nm_per_μm": 2.0, "efficiency_of_an_ideal_solar_cell_0.5_μm_thick_by_direct_absorption_percent": 21.1}, "ground_state": {"method": "r²SCAN+rVV10", "program": "dft", "energy_above_hull_meV_per_atom": 27, "magnetic_order": "antiferromagnetic"}, "notes_on_the_results": {"notes": ["Every transition is moved up by 1.06 eV, which makes the least direct gap 1.47 eV, as in HSE06. The band gap in HSE06 is 1.37 eV, and without phonons nothing is absorbed between the two.", "The transition across r²SCAN+rVV10's least direct gap is forbidden or nearly so: its Kane energy 2|p|²/m is under 0.01 eV. No transition at that point up to 3.0 eV higher has a mean Kane energy of 1 eV. But absorption is strong just above that gap, so the transition across the least direct gap doesn't describe the edge.", "Some polarisation reaches 1 per μm at 1.48 eV, and at 1.60 eV all of them do, a spread of 0.13 eV. The first polarisation lies at 5° from c and the last nearly perpendicular to the bc plane, 88° apart.", "Light of 589 nm lies above the direct gap, so the index there is the real part of a complex one, which we haven't tested and which can change fast with the wavelength. The mean index rises by 0.5035 from 656 to 486 nm, for an Abbe number of 2.4, which doesn't count, since the crystal absorbs at or near those wavelengths.", "Sunlight (AM1.5G) offers 33.8 mA/cm² above the band gap of 1.37 eV, of which a film 500 nm thick on a mirror, with no reflection at its front, absorbs 21.5 by direct transitions. With only the radiative loss of a perfect absorber with that gap, a film's efficiency would be 21.1%. That is as uncertain as the absorption near the edge.", "The shift exceeds the gap that it corrects, so the strength of the absorption near the edge is uncertain. Where that absorption is strong, the index is uncertain too, even at long wavelengths. In a magnet one shift for all transitions is crude, and those within an ion's own shell, which colour many such crystals, are missing. With Tl, spin–orbit coupling could lower the edge by anything from almost nothing to about 1.2 eV, and no value from this spectrum is corrected for that. If p, d or f levels of Tl and Os form a band edge, spin–orbit coupling mixes them, which can brighten a weak or forbidden transition, though not one that parity forbids, and can shrink the spread between polarisations.", "The remaining notes are on the crystal's structure and ground state.", "The crystal's strongest bonds, judged by their lengths, formed layers before its relaxation, and now form a three-dimensional network.", "The crystal lies 27 meV per atom above another structure of this formula, one built by analogy with a form of Tl₂ZrCl₆, in space group I4/mmm.", "The starting and relaxed structures are both distorted forms of one more symmetric crystal, but about different axes of it. The given structure, and any values by direction, are those of one domain of that distortion. A mixture of domains, or warmth, could average the distortion out."]}, "run_times": {"this_property": ["HSE06 single point with band energies (18 atoms, 18 k-points, bands at 10 k-points, spin-polarised): 50 s on 16 vCPUs (AMD EPYC).", "r²SCAN+rVV10 single point with independent-particle optics (18 atoms, 80 k-points, 40-point k-mesh for the optics, 177 bands, k·p interpolation between the k-points, spin-polarised): 51 s on 16 vCPUs (AMD EPYC).", "r²SCAN+rVV10 single point with independent-particle optics (18 atoms, 80 k-points, 1 k-point for the optics, 33 empty bands, spin-polarised): 77 s on 16 vCPUs (Intel Xeon).", "Together these used 47 vCPU-minutes."]}}